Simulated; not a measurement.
{"formula": "CH3Cl", "space_group": "Cmc2_1", "property": "spin–orbit splittings at the band edges", "method": {"name": "r²SCAN with spin–orbit coupling", "program": "dft", "known_error": "In our tests on 11 semiconductors with no atom heavier than tellurium, r²SCAN's split-off energies were typically 5% under the measured ones (in Carrier and Wei, arXiv:cond-mat/0403409), while its gaps are usually too narrow, and its spin splittings have had only one test against measurement (Sakano et al., arXiv:1205.3005)."}, "notes": ["The bands, and so the gap, were made self-consistent with spin–orbit coupling, with no atom moved.", "Coordinates of k are in the reciprocal axes of the conventional cell.", "The remaining notes are on the crystal's structure and ground state.", "In a crystal of molecules, the gap in r²SCAN+rVV10 was typically 35 to 45% narrower than by G₀W₀ in our tests."], "values": {"r²SCAN_gap_without_the_coupling_eV": 6.09, "r²SCAN_gap_with_the_coupling_eV": 6.08, "valence_top_at": "near k = (0, 0.54, 0)", "conduction_bottom_at": "near k = (0, 0.33, 0)", "valence_spin_splitting_meV": 11, "conduction_spin_splitting_meV": 5}, "structure": {"cell": {"a": 6.201, "b": 4.93, "c": 7.328}, "sites": [["C", "4a", 0, 0.1194, 0], ["H", "4a", 0, 0.0782, 0.4346], ["H", "8b", 0.1448, 0.1479, 0.0813], ["Cl", "4a", 0, 0.373, 0.8238]], "relaxed_in": "r²SCAN+rVV10", "starting_structure": "a calculated one from the Materials Project"}, "ground_state": {"method": "r²SCAN+rVV10", "program": "dft", "energy_above_hull_meV_per_atom": 65, "magnetic_order": "none"}, "notes_on_the_results": {"notes": ["Without the coupling, neither edge is a threefold level that lies clear of the other bands, so no split-off energy is given.", "Spins at the valence edge: the band's two branches lie 11 meV apart, with their spins along [1 0 0]. The edge is a valley away from the k-points at which time reversal makes them meet, so it has no linear coefficient.", "Spins at the conduction edge: the band's two branches lie 4.9 meV apart. The edge is a valley away from the k-points at which time reversal makes them meet, so it has no linear coefficient."]}, "run_times": {"this_property": ["r²SCAN single point, 2 runs (10 atoms): 9 s (96 k-points) and 11 s (400 k-points) on 4 vCPUs (Intel Xeon).", "r²SCAN single point with band energies, 3 runs (10 atoms, 96 k-points): from 10 s (bands at 18 k-points) to 15 s (bands at 123 k-points) on 4 vCPUs (Intel Xeon), summing to 37 s.", "r²SCAN+SOC single point with band energies (10 atoms, 96 k-points, with a search for the band edges over many further k-points): 13 s on 16 vCPUs (Intel Xeon).", "Together these used 7.3 vCPU-minutes."]}}